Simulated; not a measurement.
{"step": "MoBr4* + Si* → MoBr3* + SiBr*", "face": "hexagonal MoSi₂(10-11)", "about": "Part of a network of reactions for the thermal atomic layer deposition of MoSi2 on itself. The slab was cut from the crystal at rev-vdW-DF2's lattice (a = 4.612, c = 6.600 Å), and is 6.8 Å thick, with its lowest 45% of atoms held and Si outermost. In rev-vdW-DF2 it had the lowest surface energy, by only 0.7%, of 24 endings of 6 low-index faces that aren't polar, each in its smallest cell, at chemical potentials midway between those of the film's equilibria with its two neighbouring solids. In rev-vdW-DF2's tests of this slab with Cl, CO and an adatom, a finer k-mesh than the energies' moved an energy of adsorption by up to 0.02 eV (1.5%), a wider cell (where the site was the same) by 0.02 eV (1.3%), and more held layers by 0.03 eV (2.0%), where the percentages are of those energies' mean size. The solid MoSi2 of a cycle's reactions is the usual form, against which this one's static energy is +0.028 eV an atom in rev-vdW-DF2. The film is taken to be this form of the crystal, though it may grow in another, or be amorphous.", "method": "Plane-wave PAW DFT in our DFT code. rev-vdW-DF2 made the structures and vibrations, from starts that learned potentials proposed, and r²SCAN+rVV10, optB88-vdW and RPBE are single points on those structures. optB88-vdW is close kin to rev-vdW-DF2, so their agreement shows little, and RPBE has no dispersion, so it binds large fragments too weakly. A star marks what is adsorbed. Each fragment is alone in its cell on a clean face, where a film that grows is crowded and rough. Energies are electronic, with no zero-point energy unless they say so. The slab is Mo18Si42, with its lowest 27 atoms held, in a cell of 1.07 nm² by 22.5 Å, with a dipole correction. Its k-mesh is 2×2 shifted for structures and 3×3 for energies, which are extrapolated from a Gaussian smearing of 0.2 eV. Each energy had a search for lower electronic states. rev-vdW-DF2's also tested for a magnet, and the other methods have spin only where it found one. Wavenumbers are with the slab held still, so by the reduced mass the stretch of a bond to one of its atoms is too low, by up to about half where that atom is much the lighter. Reactants and products are each at their lowest found, and apart, from runs that aren't among those timed here. For a metal complex that any cycle doses, a whole silane, H2, O2, O3 and N2O, that is only among the forms in which it lands from the gas. Atoms count as bonded within 1.22 times the sum of their covalent radii plus 0.1 Å, and hollows of different stacking aren't told apart.", "search": "The learned potential PET-MAD began 18 scans and 40 guesses with the bonds half made, and refined the lowest, which it also tried at 24 other places. Another learned potential climbed from 32 copies of the lowest tops. DFT tried 2 of the lowest paths, and a lower one may exist. Moves between sites and conformers are taken to be faster than the step. One calculator jumped between all these structures, which is the likely cause of any warning on its trajectory's energy.", "known_errors": ["Against 15 barriers of small molecules on Ru, Rh, Ir and NiAl, derived from measurements (three are those of functionals that match molecular beams, one of them RPBE), the mean absolute error was 0.41 eV (46% of the mean size) in rev-vdW-DF2, 0.50 (55%) in r²SCAN+rVV10, 0.35 (39%) in optB88-vdW and 0.16 (18%) in RPBE. On average rev-vdW-DF2 put the 7 from the gas 0.56 eV (77%) too low, the 5 splittings on the surface 0.29 eV (31%) too low and the 3 recombinations 0.28 eV (22%) too high. In rev-vdW-DF2, 29 differences between them of over 0.2 eV (0.87 on average) were 58% off, and 86% had the right sign. So rev-vdW-DF2 missed our pass mark (0.2 eV and 25%, with differences under 50% off and 85% right in sign). RPBE met it. Trends between faces are barely tested. No measured case had a halogen, a precursor or a large ligand, or was on Mo or a silicide.", "In all 26 whole reactions that were checked against tabulated enthalpies (of metal halides, carbonyls and RuO₄), all four methods put the way from the gaseous precursor to the film too far uphill, by a mean 1.6 to 1.9 eV a molecule (47% to 57% of the mean size). Their spread doesn't show this error, and how it's shared among the steps is unknown.", "A random 162 steps were searched again on PET-MAD alone, about three times as hard and from another seed. In rev-vdW-DF2 its top was over 0.1 eV lower (about 14% of a typical barrier) in 24, and that much higher in 11. Only 10 of the lower ones were converged saddles that lead to the products, and those were at most 0.5 eV lower.", "As a test of the program alone, VASP made r²SCAN+rVV10 single points on the same structures for 1099 steps of smaller fragments without spin. Its barriers differed from our DFT code's by a mean 0.004 eV (0.6% of their mean size), and by at most 0.03."], "outcome": "The top is a saddle that was converged on DFT's forces, with a negative curvature along its mode. DFT relaxations from its two sides gave the structures before and after it. Those could stop at 0.05 eV/Å, so either may be a shelf and no true minimum.", "top_above_the_reactants_eV": {"r²SCAN+rVV10": 1.8, "optB88-vdW": 1.47, "RPBE": 1.29}, "reaction_energy_eV": {"rev-vdW-DF2": -0.28, "r²SCAN+rVV10": -0.2, "optB88-vdW": -0.36, "RPBE": -0.5, "range": "0.30 eV, 90% of their mean size (0.16 eV without RPBE)", "signs": "agree"}, "rates": {"about": "By transition-state theory, at kT/h over the highest in free energy of the top and the two sides, with no tunnelling, diffusion or count of equivalent paths. Where two fragments meet, a constant is per site, and is to be multiplied by both coverages. The adsorbate's atoms vibrate harmonically on a rigid slab, with imaginary modes and those under 50 cm⁻¹ raised to that, which understates the entropy of what is loosely bound.", "°C": [200, 300, 400], "forward": {"rev-vdW-DF2_zero_point_change_to_the_top_eV": -0.02, "rev-vdW-DF2_prefactor_over_the_top_at_300_°C_per_s": "6.9e+12", "log10_rate_constant_per_s": {"rev-vdW-DF2": [-3.0, -0.2, 1.8], "r²SCAN+rVV10": [-6.2, -2.8, -0.5], "optB88-vdW": [-2.7, 0.0, 2.0], "RPBE": [-0.8, 1.6, 3.3], "range": [5.4, 4.4, 3.8], "range_without_RPBE": [3.5, 2.8, 2.5]}}, "backward": {"rev-vdW-DF2_zero_point_change_to_the_top_eV": -0.02, "rev-vdW-DF2_prefactor_over_the_top_at_300_°C_per_s": "2.4e+12", "log10_rate_constant_per_s": {"rev-vdW-DF2": [-6.4, -3.1, -0.7], "r²SCAN+rVV10": [-8.8, -5.1, -2.5], "optB88-vdW": [-7.0, -3.6, -1.2], "RPBE": [-6.5, -3.2, -0.9], "range": [2.4, 2.0, 1.8], "range_without_RPBE": [2.4, 2.0, 1.8]}}}, "in_rev-vdW-DF2": {"apart": {"MoBr4*": "Mo to 1 Mo and 3 Si; Br to 1 Mo; Br to 2 Si (×2)", "Si*": "Si to 1 Mo and 4 Si", "MoBr3*": "Mo to 2 Mo and 3 Si; Br to 1 Mo and 2 Si; Br to 1 Si", "SiBr*": "Si to 2 Mo and 3 Si"}, "along_the_path": {"before": {"eV_against_the_top_on_the_structures_mesh": -0.15, "parting_Mo1–Br2_Å": 2.48, "forming_Br2–Si6_Å": 3.36, "bonded": "Mo to 1 Mo and 3 Si; Br to 1 Si (×2); Si to 2 Mo and 4 Si"}, "top": {"eV_against_the_top_on_the_structures_mesh": 0.0, "parting_Mo1–Br2_Å": 2.77, "forming_Br2–Si6_Å": 2.71, "bonded": "Mo to 1 Mo and 3 Si; Br to 1 Si (×2); Si to 2 Mo and 2 Si"}, "after": {"eV_against_the_top_on_the_structures_mesh": -1.8, "parting_Mo1–Br2_Å": 5.29, "forming_Br2–Si6_Å": 2.25, "bonded": "Mo to 2 Mo and 3 Si; Br to 1 Si (×2); Si to 2 Mo and 2 Si"}}, "at_the_top": {"bonds_to_the_slab_Å": {"Mo1–Si(s)": [2.48, 2.5, 2.59], "Mo1–Mo(s)": [3.25], "Br3–Si(s)": [2.37], "Br4–Si(s)": [2.39], "Si6–Si(s)": [2.35, 2.76], "Si6–Mo(s)": [2.5, 2.73]}, "own_bonds_Å": {"Mo1–Br2": 2.77, "Mo1–Br3": 2.79, "Mo1–Br4": 2.71, "Mo1–Br5": 2.51, "Br2–Si6": 2.71}, "bader_charge_e": -0.86, "bader_charges_e": {"Mo1": 0.83, "Br2": -0.45, "Br3": -0.52, "Br4": -0.46, "Br5": -0.43, "Si6": 0.18}, "work_function_eV": {"clean": 5.07, "with_it": 5.36}, "d_band_centre_of_the_bonded_atoms_when_clean_eV": -0.16, "largest_move_of_a_slab_atom_Å": 0.43, "wavenumbers_cm-1": "40i 34 42 51 62 90 100 108 109 123 129 144 163 171 213 223 242 287", "structure_Å": "Mo1 0.00 0.00 1.37; Br2 -0.97 2.37 2.42; Br3 2.28 1.44 2.07; Br4 -2.40 -0.98 2.16; Br5 0.77 -1.12 3.48; Si6 -2.02 3.87 0.43; Mo(s) 1.88 -0.70 -1.18; Si(s) 0.07 1.12 -0.97; Si(s) -2.05 -0.13 -0.05; Si(s) -0.05 -2.08 0.03; Si(s) 3.25 1.19 -0.08; Mo(s) -0.92 3.37 -1.77; Mo(s) -2.29 6.12 -1.09; Si(s) -3.17 2.04 -0.50; Si(s) -4.61 4.74 0.03"}}, "notes": ["Past the top further bonds part, to give MoBr2* + SiBr* + Br*, so the path doesn't end at the equation's products, and any backward rate follows only from detailed balance."], "doubts": ["Some of these results are doubtful; see the notes after them."], "notes_on_the_results": {"doubts": ["MoBr4* moves an atom of the slab by 1.02 Å, so it doesn't simply lie on the face as that was cut.", "MoBr3* moves an atom of the slab by 1.16 Å, so it doesn't simply lie on the face as that was cut."]}, "run_times": ["a search for a fragment's poses with the learned potential PET-MAD (65 atoms): 690 s on 16 vCPUs (AMD EPYC).", "a search for a step's saddles with the learned potential PET-MAD (66 atoms): 1,442 s on 16 vCPUs (AMD EPYC).", "rev-vdW-DF2 search for a saddle and its ends in our DFT code, with the learned potential PET-MAD choosing the steps, 2 runs (66 atoms): 389 to 1,772 s each on 16 vCPUs (AMD EPYC, Intel Xeon).", "rev-vdW-DF2 relaxation of a slab in our DFT code (60 atoms): 35 s on 16 vCPUs (Intel Xeon).", "rev-vdW-DF2 single point on a slab in our DFT code, with a search for lower electronic states, 3 runs (60 to 66 atoms): 17 to 308 s each on 16 vCPUs (AMD EPYC, Intel Xeon).", "r²SCAN+rVV10 single point on a slab in our DFT code, with a search for lower electronic states, 2 runs (60 to 66 atoms): 53 to 61 s each on 16 vCPUs (AMD EPYC).", "optB88-vdW single point on a slab in our DFT code, with a search for lower electronic states, 2 runs (60 to 66 atoms): 24 to 101 s each on 16 vCPUs (AMD EPYC, Intel Xeon).", "RPBE single point on a slab in our DFT code, with a search for lower electronic states, 2 runs (60 to 66 atoms): 27 to 34 s each on 16 vCPUs (AMD EPYC, Intel Xeon).", "searches for saddles and their ends with a learned potential, and not DFT (66 atoms): 31 s on one shared H100.", "rev-vdW-DF2 force constants of an adsorbate by finite differences in our DFT code (66 atoms): 501 s on 16 vCPUs (Intel Xeon)."]}